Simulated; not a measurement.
{"series": "Scattering at CoSi2(111), ending in Si that lies 0.77 Å above the next layer, of Co, under a thin layer or a sheet", "what_changes": "the layer", "about": "These values are gathered from the members' own records, and the series may have further members that aren't given here. A pair of members is compared in the methods that have both. The methods disagree on it if two put it in opposite orders, each by more than any stated margin, and it's otherwise too close to tell if one is within that margin. Signs are counted likewise. A percentage is null where the mean size is within the margin. Agreement between methods doesn't show that they're right.", "quantities": [{"quantity": "drift_lost", "methods_and_checks": ["Plane-wave PAW DFT in the DFT code gave the probabilities with which the face reflects each Bloch state at the Fermi level of a half-infinite crystal into each other one. Boltzmann's equation then gave what that costs a current along the face, with the crystal's own band velocities and one mean free path for all states. Nothing is fitted. Structures were relaxed in r²SCAN (with rVV10 under a sheet), in cells about 1 nm wide, but for steps and ordered layers. A learned potential first relaxed any defects and roughness, and annealed or melted any cover that was laid at random, which may have ordered. All methods share those structures. Faces and their endings were chosen by their geometry, and not by their energies. drift_lost is 0 for a face that keeps every electron's velocity along it, and 1 for a diffuse one, and it passes 1 where electrons are turned back. One minus it is the specularity that gives a thick film the same resistivity under Fuchs' boundary condition on this crystal's own Fermi surface. That isn't the one that the free-electron formula would fit, nor the share that keeps its wavevector. The added resistivity times the thickness is for one such face on a film that is much thicker than the mean free path, and doesn't depend on that path. Both are means over the current's directions in the face, unless one is named. A point defect's cross-section is the rise in drift_lost over the flat bare face's, times the area for each defect. The atoms are frozen. Left out are roughness on scales beyond the cell, any conduction by surface states or by a covering layer itself, collisions while an electron lingers at the face, and a thin film's own quantised bands. This method missed its lab check. The main method differed from 14 measured rises in resistivity of thin single-crystal films, of 6 elemental metals, by a factor of 1.8 on average (all too low), with a guessed roughness or cover and the other face diffuse. In the one magnet it was over fourfold too low. It differed from 12 measured effects of covering or roughening a face by a factor of 2.0 on average, and on differences between one metal's covers did hardly better than predicting none. Nearly all of those measurements are from one laboratory. No compound has a firm check. Earlier calculations of scattering at faces missed too. For adsorbates in eight small cells, a cutoff of 570 eV, a thicker slab and a denser self-consistent mesh each moved drift_lost by at most 1.5%, four times the summed k-points by at most 3% (but one bare face's by 7%), and a deeper and finer relaxation by at most 6%. Cells 1.5 times as wide moved it by at most 3% for four rough faces and by +13% for an oxidised one, and raised four lone adsorbates' cross-sections by 0 to 23%. A smearing of 0.2 eV can itself change a face's reflections. Quantum wave packets, in tight-binding models fitted to DFT, were run on wide unrelaxed films 4 to 10 nm thick, with a lifetime of 15 fs. Their rise over the bulk's resistivity was the following multiple of this model's for the same finite film: 1.07 to 1.4 for rough Cu(111) and Cu(100), 1.4 to 1.6 for rough Rh(111), 1.6 to 2.4 for rough Mo(100), 0.8 to 0.9 for flat Cu(111), 1.2 to 1.3 for flat Rh(111), and 1.6 to 1.9 for flat Mo(100). On flat Cu(100) they gave a rise of 2 to 4%, where this model gives under 0.5%."], "members": [{"member": "flat and bare", "r²SCAN": 0.314, "PBEsol": 0.334, "LAK": 0.298}, {"member": "a sheet of graphene", "note": "To fit this cell, the sheet's lattice was turned by 10.9° from the face's shortest vector, and strained by +0.0%. A real sheet may have another angle and a longer moiré, and scatter otherwise.", "r²SCAN": 0.318, "PBEsol": 0.336, "LAK": 0.302}, {"member": "a sheet of hexagonal BN", "note": "To fit this cell, the sheet's lattice was aligned with the face's shortest vector, and strained by +0.1%. A real sheet may have another angle and a longer moiré, and scatter otherwise.", "r²SCAN": 0.314, "PBEsol": 0.334, "LAK": 0.298}, {"member": "a thin quenched layer of Al2O3", "r²SCAN": 0.828, "PBEsol": 0.826, "LAK": 0.829}, {"member": "a thin quenched layer of Co"}, {"member": "a thin quenched layer of Ru", "note": "So thin a metal can crystallise as it cools, and its scattering then hangs on how its count of atoms fits the cell.", "r²SCAN": 0.699, "PBEsol": 0.714, "LAK": 0.688}, {"member": "a thin quenched layer of Si3N4", "r²SCAN": 0.811, "PBEsol": 0.818, "LAK": 0.8}, {"member": "a thin quenched layer of SiC", "note": "Its two samples' drift_lost differs by 0.07.", "r²SCAN": 0.833, "PBEsol": 0.843, "LAK": 0.822}, {"member": "a thin quenched layer of SiOCH"}, {"member": "a thin quenched layer of Ta", "note": "So thin a metal can crystallise as it cools, and its scattering then hangs on how its count of atoms fits the cell.", "r²SCAN": 0.737, "PBEsol": 0.761, "LAK": 0.715}, {"member": "a thin quenched layer of TaN", "note": "Its two samples' drift_lost differs by 0.05.", "r²SCAN": 0.74, "PBEsol": 0.761, "LAK": 0.722}]}]}